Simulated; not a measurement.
{"formula": "InGa2Cl7", "space_group": "Pna2_1", "property": "relaxed structure and formation energy", "method": {"name": "r²SCAN+rVV10", "program": "dft"}, "notes": ["A learned potential took the relaxation's first steps, and DFT finished it. No distortion of lower symmetry was looked for, except any that an order of spins or orbitals brings, so the crystal may be unstable against one.", "The hull is built from a list of measured and predicted phases of these elements, in the same method. Most of those were relaxed by a learned potential and then loosely by DFT, which in a few left the potential's cell as it was.", "A label such as Ga1 counts that element's sites, in the structure's order.", "The formation energy is relative to fcc In, α-Ga and Cl₂ molecules.", "Our list of phases has no other structure of this formula, so none was compared.", "The gap of a halide in r²SCAN+rVV10 is typically 25 to 35% too narrow, by our tests."], "structure": {"cell": {"a": 11.675, "b": 8.744, "c": 10.622}, "sites": [["In", "4a", 0.1127, 0.1311, 0], ["Ga", "4a", 0.1108, 0.621, 0.1334], ["Ga", "4a", 0.1769, 0.0725, 0.3758], ["Cl", "4a", 0.0036, 0.8083, 0.1933], ["Cl", "4a", 0.0151, 0.171, 0.3217], ["Cl", "4a", 0.0242, 0.4652, 0.0072], ["Cl", "4a", 0.1616, 0.8674, 0.4906], ["Cl", "4a", 0.2089, 0.5114, 0.2787], ["Cl", "4a", 0.2044, 0.5497, 0.7221], ["Cl", "4a", 0.2441, 0.7492, 0.0107]], "relaxed_in": "r²SCAN+rVV10", "before_relaxation": {"source": "a calculated one from the Materials Project", "space_group": "Pna2_1", "cell": {"a": 12.041, "b": 9.026, "c": 10.673}, "sites": [["In", "4a", 0.1085, 0.134, 0], ["Ga", "4a", 0.1163, 0.6189, 0.1334], ["Ga", "4a", 0.177, 0.0659, 0.3743], ["Cl", "4a", 0.0121, 0.8025, 0.1885], ["Cl", "4a", 0.0199, 0.162, 0.3205], ["Cl", "4a", 0.0315, 0.4638, 0.0114], ["Cl", "4a", 0.1604, 0.8687, 0.4901], ["Cl", "4a", 0.2093, 0.5164, 0.2817], ["Cl", "4a", 0.2099, 0.5428, 0.7193], ["Cl", "4a", 0.2453, 0.7384, 0.0073]]}}, "values": {"formation_energy_eV_per_atom": -1.346, "energy_above_hull_meV_per_atom": 0, "cohesive_energy_eV_per_atom": 3.14, "band_gap_eV": 3.9, "gap_is_direct": true, "least_direct_gap_eV": 3.9, "density_g_per_cm3": 3.08, "volume_Å3_per_atom": 27.11, "magnetic_order": "none", "dimensions_of_bonding": 3, "is_polar": true, "nearest_neighbours_Å": {"Ga–Cl": 2.15, "In–Cl": 3.1}, "neighbours": {"In": "10 Cl at 3.10 to 3.72 Å", "Ga1 and Ga2": "4 Cl at 2.15 to 2.32 Å [GaCl₄ tetrahedron, angles 101 to 116°]", "Cl1, Cl2 and Cl4": "1 Ga at 2.15 to 2.18 Å and 2 In at 3.20 to 3.72 Å", "Cl3, Cl5 and Cl6": "1 Ga at 2.15 to 2.16 Å and 1 In at 3.10 to 3.31 Å (Ga–Cl–In 96 to 135°)", "Cl7": "2 Ga at 2.30 and 2.32 Å (107° apart) and 1 In at 3.68 Å"}, "shortest_distances_of_other_pairs_Å": {"Ga–Ga": 3.72}, "lowest_mixture_of_other_formulas": [{"formula": "GaCl2", "space_group": "C2/m", "share_of_atoms": 0.6, "formation_energy_eV_per_atom": -1.258, "structure_is_by_analogy": true}, {"formula": "InCl3", "space_group": "C2/m", "share_of_atoms": 0.4, "formation_energy_eV_per_atom": -1.461, "structure_is_by_analogy": true}], "energy_above_that_mixture_meV_per_atom": -7}, "notes_on_the_results": {"notes": ["Through its 10 Cl, In shares edges with 2 In and 3 Ga, and corners with 2 In and 5 Ga. Through its 4 Cl, Ga1 shares an edge with 1 In, and corners with 3 In and 1 Ga (Ga–Cl–Ga 107°). Through its 4 Cl, Ga2 shares edges with 2 In, and corners with 2 In and 1 Ga (Ga–Cl–Ga 107°).", "The GaCl₂ in the mixture lies 30 meV per atom below a measured form, which is in space group Pnna (COD 2107309).", "The relaxed crystal is itself among the listed phases, one from the Materials Project, and the Materials Project or the COD lists a sample in its space group.", "No moments survive from a start with parallel spins.", "The band gap is direct, at Γ. The conduction bands are as low at a point near k = (0, 0.17, 0), to within 0.01 eV. Here k is in the reciprocal axes of the conventional cell."], "on_the_method": {"known_error": "On compounds with a large volume per atom in our tests, it missed measured formation enthalpies by 0.06 eV per atom and volumes by 1.7% on average. Its competing phases and elements may have used any of our builds. Put on one zero, their energies agreed within 0.13 meV per atom in nine of ten, but about one magnetic run in fifty ended in another state."}}, "run_times": {"relaxation_and_ground_state": ["The learned potential PET-MAD, first guess at the structure, which DFT may not use (40 atoms): 20 s on 4 vCPUs (AMD EPYC).", "r²SCAN+rVV10 single point (40 atoms, 12 k-points, spin-polarised): 26 s on 16 vCPUs (AMD EPYC).", "r²SCAN+rVV10 relaxation, 2 runs (40 atoms): 33 s (54 k-points, 2 steps) and 41 s (12 k-points, 8 steps) on 16 vCPUs (AMD EPYC).", "r²SCAN+rVV10 single point with band energies, 2 runs (40 atoms, 12 k-points): 16 s (bands at 4 k-points) and 50 s (bands at 46 k-points) on 16 vCPUs (AMD EPYC).", "Together these used 46 vCPU-minutes."]}}